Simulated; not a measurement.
{"formula": "Sm4HoN5", "space_group": "I4", "property": "refractive index and optical absorption", "method": {"name": "r²SCAN by independent particles, moved to HSE06's gap, without excitons, local fields, phonons or spin–orbit coupling", "program": "our DFT code", "known_error": "We have no test with 4f electrons held in the core, and in our tests on 54 other crystals with direct gaps over 1.2 eV, it missed the refractive index measured below the gap by 3% on average."}, "notes": ["The onsets share the error of HSE06's gap. In our tests on six semiconductors with 4f electrons in the core, HSE06's gap was narrower than the measured one, mostly an edge of absorption, by 0.35 eV on average and by up to 0.6.", "Coordinates of k are in the reciprocal axes of the conventional cell.", "The remaining notes are on the crystal's structure and ground state.", "Sm and Ho are calculated as trivalent, with their 4f electrons held in the core, so those moments and levels are left out. Their PAW files are pslibrary's, regenerated with an added f projector that was set by agreement with VASP.", "Sm's empty 4f level may really lie below the conduction band, and narrow the gap."], "caution": "Some of these results are doubtful; see the notes after them.", "structure": {"cell": {"a": 7.923, "c": 5.024}, "sites": [["Sm", "8c", 0.1005, 0.2989, 0], ["Ho", "2a", 0, 0, 0.4978], ["N", "2a", 0, 0, 0.0131], ["N", "8c", 0.098, 0.2943, 0.5074]], "relaxed_in": "r²SCAN", "starting_structure": "a calculated one from the Alexandria database"}, "values": {"refractive_index_at_long_wavelengths": 3.33, "electronic_permittivity": 11.1, "refractive_index_at_589_nm": 2.82, "refractive_index_at_589_nm_by_polarisation": {"across c": 2.81, "along c": 2.85}, "birefringence_at_long_wavelengths": 0.145, "birefringence_at_589_nm": 0.042, "abbe_number": null, "onset_of_direct_absorption_at_1_per_μm_eV": 0.97, "onset_above_band_gap_eV": 0.25, "onset_of_direct_absorption_at_10_per_μm_eV": 1.16, "direct_absorption_at_589_nm_per_μm": 23, "efficiency_of_an_ideal_solar_cell_0.5_μm_thick_by_direct_absorption_percent": 20.2}, "ground_state": {"method": "r²SCAN", "program": "our DFT code", "energy_above_hull_meV_per_atom": 12, "magnetic_order_without_4f_moments": "none"}, "notes_on_the_results": {"notes": ["Every transition is moved up by 0.52 eV, which makes the least direct gap 0.97 eV, as in HSE06. The band gap in HSE06 is 0.72 eV, and without phonons nothing is absorbed between the two.", "The transition across r²SCAN's least direct gap, at the zone-boundary point k = (1, 0, 0), is allowed: its Kane energy 2|p|²/m is 2.81 eV, as a mean over polarisations (4.2 across c and 0.00 along c). That is summed over the 2 transitions within about 0.03 eV of the lowest.", "Some polarisation reaches 1 per μm at 0.97 eV, and at 1.08 eV all of them do, a spread of 0.12 eV. By axis, it is first reached at 0.97 eV across c and 1.08 eV along c.", "Up to 8 eV, the mean ε₂, smoothed by 0.1 eV, has a peak of 8.2 at 1.4 eV.", "Light of 589 nm lies above the direct gap, so the index there is the real part of a complex one, which we haven't tested and which can change fast with the wavelength. The mean index doesn't rise from 656 nm to 486, where it is 2.95 and 2.67, so it has no Abbe number.", "Sunlight (AM1.5G) offers 59.5 mA/cm² above the band gap of 0.72 eV, of which a film 500 nm thick on a mirror, with no reflection at its front, absorbs 50.0 by direct transitions. With only the radiative loss of a perfect absorber with that gap, a film's efficiency would be 20.2%. That is as uncertain as the absorption near the edge.", "The shift exceeds the gap that it corrects, so the strength of the absorption near the edge is uncertain. The 4f electrons of Sm and Ho are held in the core, so every transition from or to them is missing, and the real crystal can absorb light below these onsets.", "The remaining notes are on the crystal's structure and ground state.", "In r²SCAN, a gap as narrow as this crystal's is often half the real one, or less."]}, "run_times": {"this_property": ["Our DFT code, HSE06 single point with band energies, 2 runs (10 atoms, 6×6×6 k-mesh, bands at 3 k-points): 4.8 to 5.2 min each on 16 vCPUs (Intel Xeon).", "Our DFT code, r²SCAN single point with independent-particle optics (10 atoms, 256 k-points, 128-point k-mesh for the optics, 99 bands, k·p interpolation between the k-points): 44 s on 4 vCPUs (Intel Xeon).", "Our DFT code, r²SCAN single point with independent-particle optics (10 atoms, 256 k-points, 1 k-point for the optics, 38 empty bands): 42 s on 4 vCPUs (Intel Xeon).", "Together these used 2.8 vCPU-hours."]}}